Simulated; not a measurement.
{"formula": "SmScO3", "space_group": "Pnma", "property": "the f ion's valence, multiplet and levels, and the gap that they leave", "method": {"name": "the Hubbard-I limit, starting from the crystal as relaxed in r²SCAN", "program": "Elk 10.2.4; Quantum ESPRESSO 7.5 for the free ion's tabulated level and orbital", "run_in": "PBEsol", "as_run": ["Hubbard-I limit, from all-electron PBEsol without spin in Elk, with Sm's 4f electrons held in its core. The model omits their mixing with the bands, and their crystal field. The count is changed on every Sm at once, so a dilute one's levels may differ."], "by_quantity": ["band gap: PBEsol with Hubbard-I f levels", "effective moment of the f ion: the free ion's multiplets, at 300 K", "position of the lowest empty 4f level, valence of the f ion: Hubbard-I limit"], "in_general": "All-electron PBEsol holds the f electrons in the core. Half an electron more or fewer gives the energy to gain or lose one. The free ion's multiplets are added, scaled to the lanthanides' measured spectra and ionisation energies (NIST). Mixing, crystal field and relaxation are left out. The loss energy is within 0.4 eV of EuO's and Ce₂O₃'s measured gaps, the gain energy 1 eV under Eu₂O₃'s (arXiv:1203.6771, cond-mat/0503667). Elk gives the crystal's levels, Quantum ESPRESSO the free ion's level and orbital, and TRIQS its multiplets. Our own scripts integrate the orbital's repulsion, add these up and choose the valence.", "caveats": ["PBEsol puts the filled bands too high.", "The f level, and any gap that it sets, moves by about 0.3 eV with the size of the sphere in which the f electrons are held.", "Our PAW files hold the 4f electrons of Sm in the core, as those of a trivalent ion, so its 4f moments and levels are left out unless a method treats that shell by name."]}, "notes": ["Hubbard-I limit, from all-electron PBEsol without spin in Elk, with Sm's 4f electrons held in its core. The model omits their mixing with the bands, and their crystal field. The count is changed on every Sm at once, so a dilute one's levels may differ."], "caution": "Some of these results are doubtful; see the notes after them.", "values": {"f_ion's_valence_in_the_Hubbard-I_limit": 3, "energy_to_lift_an_f_electron_into_the_empty_bands_in_the_Hubbard-I_limit_in_eV": 7.4, "energy_to_bring_an_electron_from_the_filled_bands_into_the_f_shell_in_the_Hubbard-I_limit_in_eV": 4.3, "gap_in_the_Hubbard-I_limit_where_it_is_zero_or_a_4f_level_sets_it_in_eV": 4.3, "PBEsol_gap_of_the_bands_other_than_f_at_the_valence_in_the_Hubbard-I_limit_in_eV": 4.5, "free_f_ion's_effective_moment_at_300_K_in_μB": 1.6}, "structure": {"cell": {"a": 5.774, "b": 7.966, "c": 5.513}, "sites": [["Sm", "4c", 0.0603, 0.25, 0.4825], ["Sc", "4a", 0, 0, 0], ["O", "4c", 0.4542, 0.25, 0.6167], ["O", "8d", 0.1971, 0.5612, 0.6952]], "relaxed_in": "r²SCAN", "starting_structure": "a measured one from the Crystallography Open Database"}, "notes_on_the_results": {"notes": ["Sm is trivalent here, with five 4f electrons. For each Sm, it would cost 7.4 eV to lift one into the empty bands and 4.3 eV to bring one in from the filled bands.", "With trivalent Sm, the other bands have a gap of 4.5 eV, which PBEsol usually makes 1 to 2 eV too small. PBEsol puts the filled bands too high. With Eu³⁺ filling the cells of 15 hosts, the cost of gaining an electron came out 0.2 to 2 eV under the peak of its charge-transfer absorption in them (Dorenbos, J. Mater. Chem. C 11, 8129, 2023), and least so beside Ti, V or S. The smallest gap is probably that from the filled bands to 4f, here 4.3 eV.", "Before rounding, the two costs add up to 11.7 eV. Of that, 4.5 eV is the bands' gap, and −0.3 eV comes from Hund's rules and spin–orbit coupling. The other 7.5 eV is mostly the screened repulsion U between evenly spread 4f electrons, and partly the Fermi level's shift as the other bands fill or empty.", "The free ion's ground multiplet is ⁶H5/2, with g = 0.30 and a saturated moment of 0.7 μB, and the next lies 135 meV higher. Its effective moment at 300 K is 1.6 μB, against 0.9 from that multiplet alone.", "Leaving the ion in an excited multiplet gives further strong peaks, which cost up to 2.7 eV more in photoemission, and up to 3.5 eV more in inverse photoemission."], "on_the_method": {"caveats": ["The smallest gap is probably that from the filled bands to 4f, here 4.3 eV."]}}, "run_times": {"this_calculation": ["Elk, PBEsol all-electron ground state with f electrons in the core, 3 runs (20 atoms): 7.9 to 10 min each on 16 vCPUs, summing to 28 min."]}}